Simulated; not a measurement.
{"formula": "Tb7RuI12", "space_group": "R-3", "property": "orbital make-up of the electronic states", "method": {"name": "r²SCAN+rVV10, with Löwdin's projections of the states", "program": "our DFT code", "known_error": "In our tests on 61 crystals, our DFT code and VASP agreed within 0.05 eV on a centre and 1 point on a share nine times in ten, but another choice of orbitals often changes a share by 10 to 60% of itself, and typically moves a centre by 0.1 eV, or by 0.3 for an early metal's d and 0.7 for a metal's p."}, "notes": ["Our DFT code projects the states on free atoms' orbitals, made orthogonal by Löwdin's method, and our own script averages over energy, so counts and shares are approximate.", "A shell's centre is the mean energy of the middle 80% of its filled states, over all its element's atoms, and its marks are the means around their 10% and 90% points. Its count includes its share of the bonds, so a formally empty shell has one too.", "Energies are from the Fermi level, and states are counted down to −12 eV, or −17 for Tb 5d and I 5p. A shell may have gaps between its marks, so its centre is a mean and needn't be a level. Weight in a distant band can pull a mark far out, and the centre too.", "Densities of states are of both spins, and are converged to about 5%, except beside narrow peaks and in dips. Those at the Fermi level are averaged over about 0.1 eV, so beside a steep edge they take in its tail.", "The rest of the states lies in shells that aren't named, such as most elements' outer s, or in no orbital, as between the atoms. Most metals' empty p shells aren't projected on, so their neighbours' counts and shares take in part of that weight.", "The d shell of Tb is wide enough to take in part of the neighbours' states, so its weight in the filled states and at the Fermi level can be too high.", "These states are calculated without spin–orbit coupling, which would split I 5p.", "The remaining notes are on the crystal's structure and ground state.", "Tb is calculated as trivalent, with its 4f electrons held in the core, so their moment and levels are left out. Its PAW file is pslibrary's, regenerated with an added f projector that was set by agreement with VASP.", "Without a U, r²SCAN+rVV10 can turn an insulating oxide or halide with moments into a metal.", "The ground state's values with spin–orbit coupling are our DFT code's without it, plus the changes that VASP finds in r²SCAN, since our DFT code can't add it with our PAW files that hold 4f electrons in the core.", "r²SCAN+rVV10 can give a metal moments that are too large, or that the real one lacks, and can choose the wrong order."], "caution": "The crystal's structure or ground state is in some doubt; see the notes after the results.", "values": {"filled_shells": {"Tb 5d": {"electrons_per_atom": 2.0, "centre_eV": null, "lower_mark_eV": null, "upper_mark_eV": -0.2}, "Ru 4d": {"electrons_per_atom": 7.2, "centre_eV": -2.39, "lower_mark_eV": -2.7, "upper_mark_eV": -2.1}, "I 5p": {"electrons_per_atom": 5.3, "centre_eV": -4.55, "lower_mark_eV": -5.7, "upper_mark_eV": -3.4}}, "states_at_the_fermi_level_per_eV_per_atom": 0.3, "mean_states_per_eV_per_atom_in_ranges_from_the_fermi_level": {"−1.5 to 0 eV": 0.17, "−0.3 to 0 eV": 0.43, "0 to 0.3 eV": 0.46, "0 to 1.5 eV": 0.37}, "shares_at_the_fermi_level_percent": {"Tb 5d": 74, "I 5p": 9, "the rest": 16}, "states_at_the_fermi_level_per_eV_per_atom_of_its_element": {"Tb 5d": 0.62, "Ru 4d": 0.026, "I 5p": 0.046}}, "structure": {"cell": {"a": 15.467, "c": 10.715}, "sites": [["Tb", "3a", 0, 0, 0], ["Tb", "18f", 0.0449, 0.1609, 0.3613], ["Ru", "3b", 0, 0, 0.5], ["I", "18f", 0.0156, 0.587, 0.1622], ["I", "18f", 0.0505, 0.1804, 0.838]], "relaxed_in": "r²SCAN+rVV10", "starting_structure": "a calculated one from the Materials Project"}, "ground_state": {"method": "r²SCAN+rVV10", "program": "our DFT code", "energy_above_hull_meV_per_atom": 3, "magnetic_order_without_4f_moments": "ferromagnetic", "kind_of_order_is_decided_in_this_method": false}, "notes_on_the_results": {"notes": ["Part of Tb 5d lies far down, among the s bands, which pull its lower mark down to −9.1 eV, and can pull its centre too, which comes out at −3.31 eV, so neither is given as a value.", "Within 1.5 eV of the Fermi level the density of states, per eV and atom and averaged over about 0.1 eV, is highest (0.87) at the upper end of that range. Unaveraged, it is under 0.002, as in a gap or a very light band, from about −1.86 to −0.76 eV.", "The remaining notes are on the crystal's structure and ground state.", "The magnetic order is undecided, since a rougher run with opposed spins, which are slight within the atomic spheres, ended near or below parallel spins and wasn't followed up."]}, "run_times": {"this_property": ["Our DFT code, r²SCAN+rVV10 single point with density of states (20 atoms, 5×5×5 k-mesh, 8×8×8 k-mesh for the density of states, spin-polarised): 4.3 min on 16 vCPUs (AMD EPYC)."]}}